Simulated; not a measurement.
{"formula": "MnHf(SO4)3", "space_group": "R3c", "property": "band gap", "method": {"name": "HSE06, without phonons or spin–orbit coupling, but for the values that name the coupling", "program": "dft", "known_error": "We have no test on such salts of divalent manganese, and in our tests on ten ionic halides without moments, to which it gave 4 to 6 eV, HSE06 was 1.1 to 2.6 eV narrower than the measured band gap."}, "notes": ["Excitations within a partly filled d shell can absorb light far below this gap.", "That is with the moments along c, and is only an estimate, since a magnet's band edges may be other states in the two methods.", "Coordinates of k are in the reciprocal axes of the conventional cell.", "The remaining notes are on the crystal's structure and ground state.", "r²SCAN+U can choose the wrong magnetic order, or give one to a crystal that really has none."], "values": {"band_gap_eV": 5.53, "gap_type": "direct", "valence_top_at": "zone-boundary point k = (0, 0.5, 1)", "conduction_bottom_at": "zone-boundary point k = (0, 0.5, 1)", "least_direct_gap_eV": 5.53, "band_gap_with_spin_orbit_eV": 5.47, "sizes_of_the_largest_moments_within_atomic_spheres_μB": {"Mn": 4.29}}, "structure": {"cell": {"a": 8.633, "c": 23.951}, "sites": [["Mn", "6a", 0, 0, 0.0066], ["Hf", "6a", 0, 0, 0.2068], ["S", "18b", 0.0474, 0.3787, 0.273], ["O", "18b", 0.0636, 0.2228, 0.5611], ["O", "18b", 0.0566, 0.2162, 0.2558], ["O", "18b", 0.1251, 0.4669, 0.6227], ["O", "18b", 0.171, 0.4521, 0.3223]], "relaxed_in": "r²SCAN+U (U = 1.7 eV on Mn)", "starting_structure": "a guess, made by putting other elements into another crystal's structure, and relaxing or resizing it with learned potentials"}, "ground_state": {"method": "r²SCAN+U", "program": "dft", "energy_above_hull_meV_per_atom": 0, "band_gap_eV": 4.42, "band_gap_with_spin_orbit_eV": 4.35, "magnetic_order": "antiferromagnetic"}, "notes_on_the_results": {"notes": ["The valence bands are as high at a point near k = (0.33, 0.27, 0.67), to within 0.01 eV.", "The gap with spin–orbit coupling is HSE06's, less the 0.06 eV that the coupling takes from the gap in r²SCAN+U on this structure."]}, "run_times": {"this_property": ["HSE06 single point with band energies (34 atoms, 16 k-points, bands at 3 k-points, spin-polarised): 2.5 min on 16 vCPUs (AMD EPYC)."]}}